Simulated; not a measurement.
{"material": "amorphous SiO₂/largely crystalline HfO₂ with an oxide layer of 50% B and 50% La", "family": "dipole layers between amorphous silica and largely crystalline hafnia", "design": {"dopant": "B", "codopant": "La", "share": 50}, "added_cations_1e14_per_cm2": {"B": 3.63, "La": 3.63}, "method": "Learned potentials made this structure. NEP89 quenched the two films, and PET-MAD relaxed them, and then, with every mass set to 25 u, melted the middle of the stack at 5000 K, held it at 3200 K for 4.5 ps, cooled it to 1400 K in 9 ps and then to 100 K, and relaxed it. r²SCAN at 500 eV (PAW, Γ point, dipole correction) then relaxed it for up to 12 steps, towards 0.12 eV/Å. Atoms tagged 0 stayed where the potentials put them, and those tagged 2 moved as one body. The undoped stacks' and crystalline oxides' values were calculated beforehand in the DFT code, with the same PAW files. A threshold shift is the vacuum step of a blank, which is the same stack with a layer of HfO₂, less this stack's.", "check_against_measurements": "This method missed its check: for six elements, differences between mean shifts were 0.32 V off, where 0.25 was allowed and predicting no change gives 0.44. That supports a large change's direction, and not its size. The other quantities are unchecked.", "limits": "There is no silicon channel, gate metal or fixed charge, and the layer was put at the interface by hand. The potentials have no explicit long-range electrostatics. PET-MAD's energies favour large dipoles more than r²SCAN's do, so it probably exaggerates differences between layers. The slab's free faces can set its gap. The melt's height is fixed by an assumed volume for each oxide, which the added thickness mostly repeats.", "note": "This is one small glass. Its step scatters from glass to glass by 0.6 to 1.2 V, depending on the layer, so only the mean of many is a prediction. A state's shares are as the DFT code divides it among the atoms, and another division would give other shares.", "zero_of_the_shifts": "The blank only adds HfO₂ to HfO₂, which should shift nothing, yet its vacuum step lies 0.26 ± 0.05 V from that of the stack with no layer, for an unknown cause. So the zero of these shifts is unsure by about that much, and those from the blank were mostly more negative than the measured ones.", "threshold_shift_of_all_cells_V": {"mean": -0.439, "standard_error": 0.071, "cells": 127, "mean_from_the_stack_with_no_layer": -0.179}, "r2SCAN": {"vacuum_step_hafnia_less_silica_eV": -1.204, "slab_gap_eV": 4.407, "highest_filled_state_shares": {"Si": 0.03, "O": 0.95, "Hf": 0.0, "B": 0.0, "La": 0.02}, "lowest_empty_state_shares": {"Si": 0.0, "O": 0.4, "Hf": 0.56, "B": 0.01, "La": 0.02}, "threshold_shift_V": -0.412, "largest_force_left_eV_per_angstrom": 0.07, "dopants": {"B": {"effective_coordination_number": 2.9, "oxygen_bond_angstrom": 1.372, "share_of_its_oxygens_on_Si": 0.25, "share_of_its_oxygens_on_Hf": 0.33}, "La": {"effective_coordination_number": 5.0, "oxygen_bond_angstrom": 2.389, "share_of_its_oxygens_on_Si": 0.44, "share_of_its_oxygens_on_Hf": 0.39}}, "Si_O_Si_bridges": 43, "oxygens_on_one_Si": 10, "O_O_bonds": 0}, "structure_from_the_learned_potentials": {"cell_angstrom": [10.5, 10.5, 29.0], "elements": "Si O Si O O O O O O Si O O O O Si Si O Si O Si O O O O Si O Si Si O O Si O O Si Si Si O O O Si O Si O O O Si Si Si Si O O O O O O O O O O O Si Si O O Si O O Si O O O O Hf O O O O O O O O O O O Hf Hf Hf O Hf O O O O O Hf Hf O O Hf O Hf O O O Hf O O O O Hf Hf O O Hf O O O O Hf Hf O O Hf Hf O O Hf O O Hf O O O Hf Hf O O O Hf O Hf O Hf O B B La O La O La O O La B O O O O O O B O O", "tags": "11101010110010101110000110000110000010011010110111100110111000100001110011112122211211121222111221212222121122212221211121121112211112211221222211111111111111111111", "positions_angstrom": [[4.564, 9.806, 11.433], [0.042, 0.979, 10.394], [1.967, 8.782, 12.619], [9.895, 1.526, 6.163], [6.106, 2.817, 12.427], [2.95, 8.216, 5.44], [10.093, 7.527, 14.827], [3.954, 6.67, 8.865], [4.5, 9.384, 16.302], [0.163, 0.669, 12.014], [7.539, 0.433, 5.394], [5.524, 9.154, 5.365], [1.802, 7.424, 11.715], [8.316, 4.594, 7.806], [6.95, 8.664, 10.6], [4.426, 3.384, 8.688], [3.424, 9.534, 12.563], [7.249, 4.144, 9.012], [1.76, 2.85, 10.484], [0.412, 2.685, 6.706], [1.203, 8.597, 7.352], [1.874, 0.763, 8.33], [1.94, 2.366, 6.289], [7.566, 5.289, 10.14], [8.43, 6.125, 11.242], [10.326, 4.081, 6.141], [7.068, 9.426, 5.836], [8.041, 10.284, 8.435], [0.317, 2.795, 8.334], [6.092, 7.899, 9.458], [1.449, 3.17, 12.098], [9.375, 7.399, 7.386], [2.1, 6.208, 6.935], [9.219, 7.242, 5.768], [4.06, 9.236, 6.095], [2.875, 1.327, 7.14], [1.7, 8.51, 14.218], [3.12, 4.274, 8.36], [8.546, 5.795, 5.443], [5.979, 8.71, 16.316], [5.922, 8.973, 11.824], [1.636, 7.568, 6.162], [8.104, 7.703, 11.096], [5.764, 4.244, 8.335], [7.069, 2.747, 9.935], [5.81, 2.281, 10.962], [8.265, 1.59, 6.271], [4.559, 8.142, 9.012], [0.767, 6.935, 10.55], [4.558, 3.116, 10.282], [7.593, 10.02, 9.957], [0.289, 7.352, 5.236], [3.415, 0.221, 6.096], [10.043, 6.097, 11.182], [3.891, 9.104, 10.13], [9.588, 9.929, 8.1], [7.944, 5.614, 12.678], [5.144, 0.772, 11.057], [9.334, 0.666, 12.905], [7.849, 1.303, 7.85], [10.303, 8.498, 8.149], [2.657, 5.803, 8.409], [1.528, 5.949, 9.54], [7.112, 9.356, 7.468], [8.732, 4.411, 6.262], [4.313, 8.902, 7.646], [8.168, 8.371, 5.234], [1.041, 1.82, 9.414], [0.77, 9.673, 12.082], [0.117, 8.133, 9.683], [4.19, 2.051, 7.786], [7.878, 3.098, 5.77], [4.105, 9.981, 18.288], [4.26, 3.171, 19.881], [0.733, 3.187, 19.963], [7.277, 9.647, 16.047], [0.75, 4.23, 23.765], [2.517, 3.512, 18.115], [4.251, 4.231, 23.765], [0.751, 9.48, 23.765], [9.503, 1.821, 21.756], [4.189, 0.68, 20.064], [2.453, 0.66, 18.095], [7.751, 9.479, 23.765], [7.762, 9.874, 18.428], [4.286, 4.633, 18.374], [6.018, 7.292, 19.678], [4.252, 9.479, 23.765], [2.483, 7.347, 19.602], [6.002, 9.797, 21.945], [6.0, 1.824, 21.756], [9.502, 9.796, 21.945], [7.759, 5.939, 20.111], [4.441, 5.424, 16.394], [0.828, 4.645, 18.578], [2.5, 8.329, 23.336], [4.248, 7.039, 23.703], [2.372, 6.02, 18.041], [9.502, 3.08, 23.338], [1.604, 5.341, 14.593], [4.252, 5.664, 22.235], [7.753, 4.23, 23.766], [7.754, 7.038, 23.706], [4.253, 1.79, 23.712], [9.479, 7.294, 19.644], [2.501, 4.548, 21.947], [4.209, 5.927, 20.028], [5.746, 7.269, 15.581], [9.502, 4.544, 21.943], [6.002, 3.079, 23.339], [9.502, 8.328, 23.336], [7.824, 0.668, 20.061], [0.751, 7.038, 23.709], [4.253, 0.417, 22.24], [2.496, 7.075, 21.752], [0.374, 9.579, 15.913], [0.752, 1.789, 23.711], [0.755, 8.449, 19.779], [7.678, 4.699, 18.358], [0.673, 9.809, 18.215], [2.503, 1.827, 21.757], [5.953, 3.443, 18.062], [9.555, 1.954, 19.579], [2.501, 3.081, 23.34], [2.399, 8.632, 17.875], [7.711, 8.47, 19.926], [2.52, 2.051, 19.619], [6.003, 4.547, 21.947], [6.002, 7.072, 21.753], [5.987, 2.05, 19.593], [6.087, 5.921, 18.234], [8.378, 4.313, 16.45], [5.96, 0.558, 18.217], [7.753, 0.414, 22.238], [0.751, 5.666, 22.236], [0.675, 0.612, 19.961], [1.326, 1.63, 12.67], [7.752, 1.788, 23.708], [0.753, 0.416, 22.239], [9.724, 2.673, 15.454], [7.754, 5.663, 22.236], [9.505, 7.072, 21.754], [6.001, 8.329, 23.335], [2.503, 9.8, 21.948], [5.547, 5.842, 15.66], [9.33, 3.344, 16.547], [9.732, 5.123, 14.203], [2.692, 4.076, 12.747], [9.087, 0.472, 15.096], [3.669, 6.018, 13.71], [5.612, 4.961, 12.762], [0.101, 3.905, 12.525], [9.941, 3.211, 17.816], [2.95, 7.142, 15.836], [2.607, 5.145, 13.684], [9.392, 0.653, 17.932], [9.428, 8.648, 18.098], [6.198, 8.484, 17.94], [4.248, 8.468, 19.668], [0.829, 5.94, 20.139], [6.252, 5.052, 14.876], [0.438, 8.52, 15.001], [7.872, 3.162, 19.657], [9.571, 5.788, 18.281]]}, "structure_after_r2SCAN": {"cell_angstrom": [10.5, 10.5, 29.0], "elements": "Si O Si O O O O O O Si O O O O Si Si O Si O Si O O O O Si O Si Si O O Si O O Si Si Si O O O Si O Si O O O Si Si Si Si O O O O O O O O O O O Si Si O O Si O O Si O O O O Hf O O O O O O O O O O O Hf Hf Hf O Hf O O O O O Hf Hf O O Hf O Hf O O O Hf O O O O Hf Hf O O Hf O O O O Hf Hf O O Hf Hf O O Hf O O Hf O O O Hf Hf O O O Hf O Hf O Hf O B B La O La O La O O La B O O O O O O B O O", "tags": "11101010110010101110000110000110000010011010110111100110111000100001110011112122211211121222111221212222121122212221211121121112211112211221222211111111111111111111", "positions_angstrom": [[4.568, 9.794, 11.398], [0.032, 0.878, 10.339], [2.022, 8.697, 12.574], [9.895, 1.526, 6.163], [6.177, 2.667, 12.355], [2.95, 8.216, 5.44], [10.231, 7.276, 14.734], [3.954, 6.67, 8.865], [4.633, 8.977, 16.157], [0.122, 0.526, 11.948], [7.539, 0.433, 5.394], [5.524, 9.154, 5.365], [1.895, 7.372, 11.623], [8.316, 4.594, 7.806], [6.963, 8.661, 10.596], [4.426, 3.384, 8.688], [3.429, 9.538, 12.527], [7.252, 4.138, 9.002], [1.794, 2.729, 10.457], [0.412, 2.685, 6.706], [1.203, 8.597, 7.352], [1.874, 0.763, 8.33], [1.94, 2.366, 6.289], [7.572, 5.259, 10.156], [8.452, 6.113, 11.243], [10.326, 4.081, 6.141], [7.068, 9.426, 5.836], [8.041, 10.284, 8.435], [0.317, 2.795, 8.334], [6.101, 7.897, 9.454], [1.444, 3.007, 12.057], [9.375, 7.399, 7.386], [2.1, 6.208, 6.935], [9.219, 7.242, 5.768], [4.06, 9.236, 6.095], [2.875, 1.327, 7.14], [1.835, 8.281, 14.148], [3.12, 4.274, 8.36], [8.546, 5.795, 5.443], [6.102, 8.288, 16.181], [5.933, 8.986, 11.814], [1.636, 7.568, 6.162], [8.104, 7.685, 11.092], [5.764, 4.244, 8.335], [7.09, 2.715, 9.872], [5.843, 2.21, 10.882], [8.265, 1.59, 6.271], [4.568, 8.133, 9.003], [0.78, 6.911, 10.526], [4.592, 3.11, 10.279], [7.608, 10.014, 9.958], [0.289, 7.352, 5.236], [3.415, 0.221, 6.096], [10.063, 6.086, 11.185], [3.883, 9.068, 10.122], [9.588, 9.929, 8.1], [7.986, 5.596, 12.679], [5.134, 0.729, 10.921], [9.261, 0.484, 12.774], [7.849, 1.303, 7.85], [10.303, 8.498, 8.149], [2.657, 5.803, 8.409], [1.5, 5.912, 9.504], [7.112, 9.356, 7.468], [8.732, 4.411, 6.262], [4.313, 8.902, 7.646], [8.168, 8.371, 5.234], [1.019, 1.767, 9.388], [0.756, 9.54, 12.113], [0.12, 8.121, 9.678], [4.19, 2.051, 7.786], [7.878, 3.098, 5.77], [4.248, 9.536, 18.16], [4.416, 2.707, 19.725], [0.878, 2.735, 19.808], [7.42, 9.199, 15.937], [0.895, 3.761, 23.607], [2.668, 3.074, 17.978], [4.396, 3.761, 23.607], [0.896, 9.01, 23.607], [9.648, 1.352, 21.598], [4.34, 0.219, 19.92], [2.607, 0.231, 17.962], [7.896, 9.009, 23.606], [7.902, 9.415, 18.281], [4.44, 4.171, 18.216], [6.158, 6.826, 19.518], [4.397, 9.009, 23.607], [2.618, 6.897, 19.46], [6.147, 9.327, 21.787], [6.145, 1.354, 21.598], [9.647, 9.326, 21.786], [7.915, 5.47, 19.955], [4.554, 5.021, 16.285], [0.974, 4.202, 18.429], [2.646, 7.859, 23.178], [4.393, 6.569, 23.545], [2.49, 5.592, 17.894], [9.647, 2.61, 23.18], [1.672, 5.056, 14.569], [4.397, 5.194, 22.077], [7.898, 3.76, 23.608], [7.899, 6.568, 23.548], [4.398, 1.32, 23.554], [9.624, 6.848, 19.488], [2.646, 4.079, 21.789], [4.363, 5.459, 19.863], [5.86, 6.852, 15.453], [9.647, 4.074, 21.785], [6.147, 2.609, 23.18], [9.647, 7.859, 23.178], [7.963, 0.204, 19.914], [0.896, 6.568, 23.551], [4.398, -0.053, 22.082], [2.641, 6.605, 21.593], [0.536, 9.266, 15.869], [0.897, 1.319, 23.553], [0.895, 7.995, 19.633], [7.839, 4.239, 18.219], [0.813, 9.381, 18.075], [2.648, 1.357, 21.599], [6.113, 2.993, 17.914], [9.693, 1.504, 19.43], [2.646, 2.611, 23.182], [2.547, 8.21, 17.756], [7.843, 8.003, 19.769], [2.666, 1.611, 19.467], [6.148, 4.077, 21.789], [6.147, 6.602, 21.595], [6.143, 1.592, 19.441], [6.269, 5.475, 18.059], [8.541, 3.918, 16.287], [6.102, 0.117, 18.07], [7.898, -0.056, 22.08], [0.896, 5.196, 22.077], [0.811, 0.163, 19.813], [1.268, 1.482, 12.623], [7.897, 1.318, 23.549], [0.898, -0.053, 22.08], [9.874, 2.237, 15.337], [7.899, 5.194, 22.078], [9.65, 6.602, 21.595], [6.146, 7.86, 23.177], [2.648, 9.331, 21.79], [5.667, 5.427, 15.564], [9.478, 2.93, 16.402], [9.736, 4.92, 14.162], [2.724, 3.813, 12.718], [9.171, 0.083, 14.967], [3.73, 5.731, 13.648], [5.684, 4.795, 12.67], [0.115, 3.8, 12.427], [10.046, 2.791, 17.686], [3.06, 6.78, 15.749], [2.66, 4.859, 13.648], [9.506, 0.222, 17.789], [9.572, 8.209, 17.962], [6.298, 8.05, 17.803], [4.392, 8.003, 19.526], [0.972, 5.48, 19.991], [6.37, 4.638, 14.778], [0.598, 8.246, 14.929], [8.013, 2.703, 19.525], [9.73, 5.36, 18.117]]}, "run_times": ["melt and quench of 2 cells with the learned potential PET-MAD, 64 runs (164 atoms): 2,577 to 6,967 s each on 4 vCPUs (AMD EPYC, Intel Xeon).", "r²SCAN relaxation, 128 runs (164 atoms): 108 to 1,309 s each on 16 vCPUs (AMD EPYC, Intel Xeon).", "HSE06 single point, 4 runs (164 atoms): 462 to 639 s each on 16 vCPUs (AMD EPYC)."]}